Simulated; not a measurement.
{"formula": "NaMnI3", "space_group": "P2_1/m", "property": "altermagnetism and spin splitting", "method": {"name": "r²SCAN+U+rVV10 (U = 1.7 eV on Mn)", "program": "dft", "known_error": "Its classing of a given order agreed with a second analysis for all 137 antiferromagnets in our tests, so it is as sure as the calculated order and structure."}, "notes": ["These values belong to the calculated collinear order, which may well not be the real one, and another order would have others.", "The values leave out spin–orbit coupling.", "The remaining notes are on the crystal's structure and ground state.", "In our tests on five chlorides and bromides, the gap in r²SCAN with a U was up to 1.5 eV too narrow.", "With spin–orbit coupling a gap in r²SCAN+U+rVV10 is usually too narrow, so it needn't be nearer the real one than the gap without.", "r²SCAN+U+rVV10 can choose the wrong magnetic order, or give one to a crystal that really has none."], "caution": "The crystal's structure or ground state is in some doubt; see the notes after the results.", "structure": {"cell": {"a": 7.603, "b": 4.278, "c": 10.696, "beta": 103.07}, "sites": [["Na", "2e", 0.2209, 0.25, 0.479], ["Mn", "2e", 0.3585, 0.25, 0.8424], ["I", "2e", -0.0007, 0.25, 0.6939], ["I", "2e", 0.5348, 0.25, 0.3256], ["I", "2e", 0.7262, 0.25, 0.9945]], "relaxed_in": "r²SCAN+U+rVV10 (U = 1.7 eV on Mn)", "starting_structure": "a calculated one from the Alexandria database"}, "values": {"is_altermagnet": false, "largest_spin_moment_within_a_sphere_μB": 4.61}, "ground_state": {"method": "r²SCAN+U+rVV10", "program": "dft", "energy_above_hull_meV_per_atom": 40, "magnetic_order": "antiferromagnetic"}, "notes_on_the_results": {"notes": ["In the calculated order, spins are parallel out to 4.28 Å, and opposed in half of the Mn–Mn pairs at 7.34 Å and in all at 7.60 Å. The real crystal's pattern can be another.", "It isn't an altermagnet, since a translation takes one spin's atoms to the other's, which makes the two spins' bands the same at every k-point. None of the orders that were searched is one.", "The remaining notes are on the crystal's structure and ground state.", "The ground state's band edges weren't searched for again with spin–orbit coupling, so its gap with that may be too wide."]}}